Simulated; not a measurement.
{"fragment": "COH", "formula": "CHO", "face": "tetragonal MoSi₂(110)", "about": "Part of a network of reactions for the thermal atomic layer deposition of MoSi2 on itself. The slab was cut from the crystal at rev-vdW-DF2's lattice (a = 3.215, c = 7.867 Å), and is 6.8 Å thick, with its lowest 50% of atoms held and Mo and Si outermost. In rev-vdW-DF2 its surface energy is 8% above that of the lowest face that was tried, (112), at chemical potentials midway between those of the film's equilibria with its two neighbouring solids. In rev-vdW-DF2's tests of this slab with Cl, CO and an adatom, a finer k-mesh than the energies' moved an energy of adsorption by up to 0.005 eV (0.2%), a wider cell (where the site was the same) by 0.007 eV (0.3%), and more held layers by 0.04 eV (2.1%), where the percentages are of those energies' mean size. The film is taken to be this form of the crystal, though it may grow in another, or be amorphous.", "method": "Plane-wave PAW DFT. rev-vdW-DF2 made the structures and vibrations, from starts that learned potentials proposed, and r²SCAN+rVV10, optB88-vdW and RPBE are single points on those structures. optB88-vdW is close kin to rev-vdW-DF2, so their agreement shows little, and RPBE has no dispersion, so it binds large fragments too weakly. A star marks what is adsorbed. Each fragment is alone in its cell on a clean face, where a film that grows is crowded and rough. Energies are electronic, with no zero-point energy unless they say so. The slab is Mo28Si56, with its lowest 42 atoms held, in a cell of 1.25 nm² by 22.5 Å, with a dipole correction. Its k-mesh is 2×2 shifted for structures and 3×3 for energies, which are extrapolated from a Gaussian smearing of 0.2 eV. Each energy had a search for lower electronic states. rev-vdW-DF2's also tested for a magnet, and the other methods have spin only where it found one. Free molecules and solids were relaxed in rev-vdW-DF2 too, in cells and meshes of their own, and each method has one cutoff for them and the slab. Atoms count as bonded within 1.22 times the sum of their covalent radii plus 0.1 Å, and hollows of different stacking aren't told apart. Wavenumbers are with the slab held still, so by the reduced mass the stretch of a bond to one of its atoms is too low, by up to about half where that atom is much the lighter.", "search": "The learned potential PET-MAD relaxed 40 starts, which were made by docking it at random sites. It then tried 16 changes to the lowest. Another learned potential relaxed 96 more starts. DFT relaxed 3 of the proposed structures.", "known_errors": ["Against 9 binding energies of H, O and small molecules on Ru, Rh and Ir, derived from measurements, the mean absolute error was 0.33 eV (29% of the mean size) in rev-vdW-DF2, 0.49 (43%) in r²SCAN+rVV10, 0.33 (29%) in optB88-vdW and 0.29 (25%) in RPBE. In rev-vdW-DF2, all of them were too strong. RPBE's error is mostly that of NH₃ and two alkanes, which it binds too weakly or not at all. In rev-vdW-DF2, 7 differences between them of over 0.2 eV (0.61 on average) were 25% off, and 100% had the right sign. So rev-vdW-DF2 missed our pass mark (0.2 eV and 25%, with differences under 50% off and 85% right in sign). Trends between faces are barely tested. No measured case had a halogen, a precursor or a large ligand, or was on Mo or a compound.", "A random 75 early fragments were searched again, about three times as hard and from another seed. In rev-vdW-DF2 that found a state over 0.1 eV lower (3% of a mean formation energy) in 6 of them, by at most 0.8 eV. The larger ones among them had had about 50 to 65 starts on PET-MAD, where later ones have 112."], "formation_energy_eV": {"reaction": "CH4(g) + H2O(g) → COH* + 2.5 H2(g)", "rev-vdW-DF2": 1.29, "r²SCAN+rVV10": 1.43, "optB88-vdW": 1.27, "RPBE": 1.86, "range": "0.59 eV, 40% of their mean size (0.16 eV without RPBE)", "signs": "agree"}, "in_rev-vdW-DF2": {"bonded": "C to 2 Mo and 2 Si", "bonds_to_the_slab_Å": {"C1–Si(s)": [1.86, 1.87], "C1–Mo(s)": [2.59, 2.6]}, "own_bonds_Å": {"C1–O2": 1.38, "O2–H3": 0.98}, "bader_charge_e": -1.57, "bader_charges_e": {"C1": -1.06, "O2": -1.06, "H3": 0.55}, "work_function_eV": {"clean": 4.45, "with_it": 4.42}, "d_band_centre_of_the_bonded_atoms_when_clean_eV": -0.11, "largest_move_of_a_slab_atom_Å": 0.16, "wavenumbers_cm-1": "78 182 272 368 400 662 1096 1242 3590", "poses_and_their_eV_above_it_on_the_structures_mesh": [["C to 2 Mo and 2 Si", 0.0], ["C to 2 Mo and 2 Si", 0.13]], "structure_Å": "C1 0.00 0.00 1.19; O2 -0.06 0.01 2.57; H3 0.83 -0.16 2.93; Si(s) 1.39 -0.27 -0.02; Si(s) -1.40 0.27 -0.01; Mo(s) -0.43 -2.22 -0.08; Mo(s) 0.43 2.22 -0.08"}, "run_times": ["a search for a fragment's poses with the learned potential PET-MAD (87 atoms): 433 s on 16 vCPUs (AMD EPYC).", "relaxations with a learned potential, and not DFT (87 atoms): 14 s on one shared H100.", "rev-vdW-DF2 relaxation of a slab, 4 runs (84 to 87 atoms): 23 to 90 s each on 16 vCPUs (AMD EPYC).", "rev-vdW-DF2 single point on a slab, with a search for lower electronic states, 3 runs (84 to 87 atoms): 35 to 324 s each on 16 vCPUs (AMD EPYC, Intel Xeon).", "r²SCAN+rVV10 single point on a slab, with a search for lower electronic states, 2 runs (84 to 87 atoms): 251 to 318 s each on 16 vCPUs (Intel Xeon).", "optB88-vdW single point on a slab, with a search for lower electronic states, 2 runs (84 to 87 atoms): 54 to 63 s each on 16 vCPUs (AMD EPYC, Intel Xeon).", "RPBE single point on a slab, with a search for lower electronic states, 2 runs (84 to 87 atoms): 101 to 113 s each on 16 vCPUs (Intel Xeon).", "rev-vdW-DF2 force constants of an adsorbate by finite differences in the DFT code (87 atoms): 399 s on 16 vCPUs (Intel Xeon)."]}